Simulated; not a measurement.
{"material": "amorphous Y₁O₀.₉₁N₀.₃₉ on 4H-SiC", "family": "amorphous insulators on GaN and silicon carbide", "design": {"channel": "4H-SiC", "host": "Y", "guest": null, "share": 0.5, "nitrogen": 0.3}, "what": "one cell of amorphous Y₁O₀.₉₁N₀.₃₉", "formula": "Y43N17O39", "method": "Quenched from the melt with the learned potential PET-MAD, which also gave the vibrations, and relaxed with its cell in r²SCAN (our DFT code). The gap with vibrations is from one snapshot, so its difference from the gap at rest is noisy. A gap is at Γ. It passes over one filled level for every 20 anions, and up to as many empty ones that are spread over fewer than ten atoms. The optical permittivity is from r²SCAN in VASP.", "check_against_measurements": {"summary": "Barriers for holes were compared with 18 photoemission values from three groups, mostly of simple oxides on GaN. A change of insulator within one group's values was 0.63 eV off, against 1.03 eV for predicting no change, but among the metal oxides alone it was hardly better than predicting no change. Barriers for electrons failed the same check (1.6 eV off, no better than no change), and oxynitrides, the interface's own dipole and the other properties are unchecked.", "properties": {"barrier for holes": {"bar": "missed, with an error in a change of 0.63 eV, where 0.5 was allowed and predicting no change gives 1.03", "least_change_taken_as_resolved": "0.65 eV"}}, "failed": {"barrier for electrons": "an error in a change of 1.63 eV, against a bar of 0.50 and 1.60 for predicting no change"}}, "known_limit": "Against 12 measured cases on GaN and SiC, ten of this method's conduction edges were within about 0.8 eV, as often high as low. MgO's was about 3 eV too low, and that of an oxide of Al and Ti 1.5 eV too high. So a change in the barrier for electrons between insulators was no better than predicting none.", "caveats": ["By our own rule, a cell is partly crystallised if its cations' strongest Bragg peak is over half a perfect crystal's. Glassy ones have 0.15 to 0.4 of it, and some lie between.", "The hybrid's gaps of these glasses can miss those of real films by about 2 eV either way. Silica's is 9.9 eV against a measured 8.9 (Afanas'ev and Stesmans, 2000), and MgO's barriers on GaN are 2.3 eV for holes and 0.1 for electrons, against a measured 1.2 and 2.8 (Supardan and colleagues, 2019)."], "quench_ps": 13.8, "partly_crystallised": true, "density_g_cm3": 4.841, "optical_permittivity_zz": 4.555, "gap_ev": {"r2scan": 2.515, "hse06": 3.187, "dielectric_dependent_pbe0": 3.69, "dielectric_dependent_pbe0_with_vibrations": 3.54}, "cations": {"Y": {"anions_around": 5.605, "median_bond_angstrom": 2.289}}, "largest_force_left_ev_angstrom": 0.031, "structure_from_learned_potential": {"lattice_angstrom": [[11.718, 0.0, 0.0], [0.0, 11.718, 0.0], [0.0, 0.0, 11.718]], "sites_fractional": [["O", 0.1786, 0.2041, 0.7185], ["Y", 0.522, 0.6649, 0.8503], ["Y", 0.0163, 0.8143, 0.1018], ["O", 0.1355, 0.4653, 0.8709], ["N", 0.4224, 0.8268, 0.7312], ["Y", 0.107, 0.5851, 0.2008], ["O", 0.1453, 0.6734, 0.0253], ["Y", 0.0387, 0.3171, 0.2944], ["Y", 0.7957, 0.881, 0.8948], ["N", 0.3466, 0.3222, 0.3227], ["Y", 0.5286, 0.95, 0.3587], ["O", 0.8381, 0.8311, 0.711], ["O", 0.1517, 0.9391, 0.005], ["O", 0.6642, 0.5462, 0.9243], ["N", 0.3883, 0.5976, 0.522], ["Y", 0.2798, 0.4791, 0.4069], ["O", 0.8606, 0.3672, 0.3424], ["O", 0.9586, 0.9749, 0.1986], ["Y", 0.7865, 0.6547, 0.6573], ["O", 0.4975, 0.2756, 0.1331], ["O", 0.2039, 0.0188, 0.4945], ["Y", 0.7342, 0.5039, 0.3664], ["O", 0.1207, 0.8057, 0.287], ["O", 0.9642, 0.3176, 0.5797], ["Y", 0.7983, 0.6196, 0.0827], ["O", 0.7532, 0.0936, 0.4287], ["O", 0.2772, 0.6039, 0.2721], ["N", 0.6781, 0.4833, 0.1856], ["Y", 0.784, 0.0326, 0.2562], ["Y", 0.9519, 0.7414, 0.391], ["Y", 0.2849, 0.5378, 0.9785], ["Y", 0.3492, 0.2292, 0.8298], ["N", 0.6314, 0.3618, 0.4748], ["O", 0.1721, 0.4648, 0.5966], ["O", 0.396, 0.8676, 0.477], ["O", 0.6202, 0.8065, 0.929], ["O", 0.4354, 0.0863, 0.72], ["Y", 0.0081, 0.6164, 0.8873], ["O", 0.3963, 0.8551, 0.9785], ["O", 0.6715, 0.0367, 0.8908], ["N", 0.2242, 0.1152, 0.1993], ["Y", 0.046, 0.3518, 0.9932], ["Y", 0.7921, 0.4286, 0.8624], ["O", 0.0897, 0.4838, 0.364], ["Y", 0.2427, 0.6238, 0.6533], ["Y", 0.2944, 0.769, 0.3501], ["Y", 0.0604, 0.0931, 0.0947], ["O", 0.1116, 0.7113, 0.7674], ["Y", 0.801, 0.2595, 0.4949], ["Y", 0.0306, 0.8398, 0.6508], ["O", 0.9672, 0.2489, 0.1345], ["Y", 0.3084, 0.279, 0.1241], ["O", 0.9393, 0.0585, 0.6984], ["N", 0.7055, 0.2849, 0.9633], ["Y", 0.7882, 0.9723, 0.5702], ["Y", 0.0781, 0.3618, 0.7259], ["O", 0.4556, 0.322, 0.6963], ["N", 0.399, 0.8692, 0.2312], ["N", 0.8966, 0.7483, 0.9723], ["N", 0.0676, 0.1726, 0.3955], ["Y", 0.5092, 0.7549, 0.5778], ["Y", 0.3188, 0.9814, 0.0965], ["O", 0.9132, 0.5312, 0.7308], ["Y", 0.7954, 0.3349, 0.136], ["N", 0.9309, 0.6725, 0.2135], ["Y", 0.6028, 0.1385, 0.0488], ["O", 0.4226, 0.1003, 0.971], ["Y", 0.0734, 0.9819, 0.3541], ["Y", 0.0832, 0.0673, 0.8378], ["Y", 0.8071, 0.1544, 0.8301], ["Y", 0.5166, 0.4703, 0.5976], ["Y", 0.5427, 0.1876, 0.6027], ["Y", 0.2789, 0.1534, 0.376], ["N", 0.171, 0.9367, 0.7391], ["O", 0.9444, 0.2867, 0.8398], ["N", 0.9018, 0.4788, 0.0081], ["Y", 0.3236, 0.9624, 0.6288], ["Y", 0.5022, 0.9545, 0.8542], ["O", 0.6414, 0.8733, 0.5009], ["N", 0.9488, 0.9164, 0.4798], ["Y", 0.9971, 0.5075, 0.5247], ["N", 0.606, 0.6132, 0.6787], ["N", 0.6353, 0.9439, 0.1859], ["O", 0.7196, 0.1621, 0.6537], ["O", 0.9223, 0.0357, 0.9401], ["Y", 0.5224, 0.793, 0.1069], ["Y", 0.064, 0.1303, 0.576], ["O", 0.4585, 0.6061, 0.0312], ["O", 0.7006, 0.1907, 0.2076], ["O", 0.3304, 0.6253, 0.8244], ["Y", 0.2419, 0.8095, 0.8687], ["O", 0.1689, 0.4176, 0.1244], ["O", 0.167, 0.1965, 0.9631], ["Y", 0.5381, 0.2795, 0.316], ["Y", 0.5555, 0.4395, 0.0382], ["O", 0.3723, 0.3704, 0.9596], ["N", 0.8421, 0.6125, 0.483], ["O", 0.0894, 0.6927, 0.5305], ["O", 0.4754, 0.1259, 0.4259]]}, "structure_after_r2scan": {"lattice_angstrom": [[11.523, -0.05, 0.1], [-0.05, 11.873, -0.271], [0.1, -0.271, 11.753]], "sites_fractional": [["O", 0.1752, 0.2096, 0.7158], ["Y", 0.5281, 0.666, 0.8578], ["Y", 0.0246, 0.8053, 0.1088], ["O", 0.1375, 0.4647, 0.869], ["N", 0.4125, 0.8348, 0.7295], ["Y", 0.1063, 0.571, 0.2013], ["O", 0.1463, 0.6655, 0.0313], ["Y", 0.0432, 0.2861, 0.3009], ["Y", 0.7997, 0.8827, 0.9038], ["N", 0.3408, 0.3078, 0.3265], ["Y", 0.5537, 0.9455, 0.3763], ["O", 0.8408, 0.8342, 0.719], ["O", 0.1475, 0.9352, 0.0002], ["O", 0.6656, 0.5512, 0.9327], ["N", 0.3936, 0.5877, 0.5263], ["Y", 0.2838, 0.4771, 0.4028], ["O", 0.8636, 0.3704, 0.3431], ["O", 0.9562, 0.9686, 0.1895], ["Y", 0.791, 0.6547, 0.6662], ["O", 0.4951, 0.2881, 0.1351], ["O", 0.2013, 0.0477, 0.481], ["Y", 0.7311, 0.4996, 0.3779], ["O", 0.1211, 0.8139, 0.2883], ["O", 0.9683, 0.3175, 0.5706], ["Y", 0.7996, 0.6238, 0.0965], ["O", 0.7194, 0.0695, 0.4274], ["O", 0.2762, 0.6074, 0.2772], ["N", 0.6791, 0.4848, 0.1953], ["Y", 0.7865, 0.0338, 0.2563], ["Y", 0.9554, 0.7362, 0.3966], ["Y", 0.2876, 0.5395, 0.9747], ["Y", 0.3505, 0.2342, 0.8253], ["N", 0.6292, 0.3572, 0.4763], ["O", 0.1706, 0.4644, 0.5904], ["O", 0.3972, 0.8626, 0.4763], ["O", 0.6179, 0.8171, 0.929], ["O", 0.4399, 0.0891, 0.7168], ["Y", 0.0115, 0.6168, 0.8914], ["O", 0.3947, 0.867, 0.9773], ["O", 0.6729, 0.0425, 0.8925], ["N", 0.1948, 0.1198, 0.2054], ["Y", 0.0493, 0.3504, 0.9904], ["Y", 0.7944, 0.4317, 0.8682], ["O", 0.0942, 0.4625, 0.3552], ["Y", 0.2415, 0.6215, 0.6507], ["Y", 0.2952, 0.7801, 0.3384], ["Y", 0.044, 0.0871, 0.0812], ["O", 0.11, 0.7131, 0.7685], ["Y", 0.8095, 0.2447, 0.4768], ["Y", 0.0307, 0.8357, 0.6515], ["O", 0.9699, 0.2524, 0.1337], ["Y", 0.3048, 0.2791, 0.1188], ["O", 0.9427, 0.0636, 0.6948], ["N", 0.7043, 0.2944, 0.9649], ["Y", 0.7921, 0.9709, 0.5716], ["Y", 0.0749, 0.3679, 0.7208], ["O", 0.4592, 0.3207, 0.6973], ["N", 0.3941, 0.9071, 0.2333], ["N", 0.8956, 0.7468, 0.9783], ["N", 0.9669, 0.1488, 0.3962], ["Y", 0.5057, 0.7492, 0.5829], ["Y", 0.3077, 0.9926, 0.0886], ["O", 0.9142, 0.5277, 0.7369], ["Y", 0.7996, 0.3417, 0.1418], ["N", 0.9385, 0.6674, 0.2183], ["Y", 0.6006, 0.1598, 0.0389], ["O", 0.418, 0.1092, 0.9719], ["Y", 0.0627, 0.9861, 0.3477], ["Y", 0.086, 0.0755, 0.8259], ["Y", 0.8082, 0.156, 0.8241], ["Y", 0.5166, 0.4683, 0.6048], ["Y", 0.552, 0.1892, 0.598], ["Y", 0.3117, 0.1242, 0.3569], ["N", 0.1725, 0.9386, 0.7315], ["O", 0.9445, 0.2899, 0.8373], ["N", 0.9045, 0.4779, 0.0165], ["Y", 0.3245, 0.9678, 0.623], ["Y", 0.5023, 0.9594, 0.8516], ["O", 0.6425, 0.865, 0.5234], ["N", 0.9541, 0.9076, 0.4849], ["Y", 0.9967, 0.4995, 0.5134], ["N", 0.6073, 0.6158, 0.6839], ["N", 0.6562, 0.9027, 0.2129], ["O", 0.7294, 0.163, 0.6485], ["O", 0.9218, 0.0438, 0.9315], ["Y", 0.5203, 0.8082, 0.1089], ["Y", 0.0539, 0.1367, 0.568], ["O", 0.4587, 0.6179, 0.0379], ["O", 0.6981, 0.1873, 0.2023], ["O", 0.3355, 0.6261, 0.8219], ["Y", 0.2479, 0.8143, 0.8587], ["O", 0.1815, 0.4192, 0.1111], ["O", 0.1695, 0.1938, 0.9632], ["Y", 0.5404, 0.2794, 0.3163], ["Y", 0.5549, 0.4505, 0.0477], ["O", 0.3787, 0.3734, 0.9586], ["N", 0.8433, 0.6105, 0.4903], ["O", 0.0942, 0.6864, 0.5276], ["O", 0.4876, 0.1247, 0.424]]}, "run_times": ["r²SCAN and HSE06 on the channel's crystal in our DFT code (8 atoms): 8 s on 16 vCPUs (Intel Xeon).", "melt, quench and vibrations of the glass with PET-MAD, 6 runs (99 atoms): 997 to 1,136 s each on 4 vCPUs (Intel Xeon).", "r²SCAN relaxation of the glass in our DFT code, 6 runs (99 atoms): 90 to 743 s each on 16 vCPUs (AMD EPYC).", "levels of the glass in our DFT code, once with HSE06 and twice with dielectric-dependent PBE0, 6 runs (99 atoms): 201 to 365 s each on 16 vCPUs (AMD EPYC).", "melt and quench of the insulator on the channel with PET-MAD, 10 runs (273 atoms): 722 to 1,572 s each on 16 vCPUs (AMD EPYC, Intel Xeon).", "r²SCAN relaxation of the stack in our DFT code, 10 runs (369 atoms): 223 to 718 s each on 16 vCPUs (AMD EPYC, Intel Xeon)."]}